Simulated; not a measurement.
{"formula": "Sc2Rh4ZnIn", "space_group": "R-3m", "property": "electric field gradients and quadrupole couplings", "method": {"name": "r²SCAN", "program": "dft", "known_error": "In our tests on 74 crystals, 83 quadrupole couplings of various elements lay typically 10% from the measured ones, and within 25% four times in five, though small ones can be far off."}, "notes": ["The gradients are for atoms at rest. Vzz is the tensor's principal value of largest size. A coupling is the size of eQVzz/h, for the isotope's tabulated quadrupole moment Q (Stone, IAEA, INDC(NDS)-0833, 2021). A site's number counts its element's sites in the structure's order.", "Spin–orbit coupling is left out, which can move the gradients at and beside In. In our tests it moved some heavy elements' by next to nothing, and Bi's in Bi₂Se₃ by over half."], "caution": "Some of these results are doubtful; see the notes after them.", "structure": {"cell": {"a": 4.449, "c": 21.822}, "sites": [["Sc", "6c", 0, 0, 0.2527], ["Rh", "6c", 0, 0, 0.1227], ["Rh", "6c", 0, 0, 0.3731], ["Zn", "3a", 0, 0, 0], ["In", "3b", 0, 0, 0.5]], "relaxed_in": "r²SCAN", "starting_structure": "a calculated one from the Alexandria database"}, "values": {"sites": {"Sc": {"Vzz_1e21_V_per_m2": 0.16, "asymmetry": 0.0, "isotope": "45Sc", "quadrupole_coupling_size_MHz": 0.828, "highest_NQR_line_MHz": 0.177}, "Rh1": {"Vzz_1e21_V_per_m2": -1.71, "asymmetry": 0.0}, "Rh2": {"Vzz_1e21_V_per_m2": 2.07, "asymmetry": 0.0}, "Zn": {"Vzz_1e21_V_per_m2": -0.64, "asymmetry": 0.0, "isotope": "67Zn", "quadrupole_coupling_size_MHz": 1.9, "highest_NQR_line_MHz": 0.569}, "In": {"Vzz_1e21_V_per_m2": 1.55, "asymmetry": 0.0, "Vzz_axis": "along c (towards a neighbouring Rh)", "isotope": "115In", "quadrupole_coupling_size_MHz": 29.0, "highest_NQR_line_MHz": 4.83}}}, "ground_state": {"method": "r²SCAN", "program": "dft", "energy_above_hull_meV_per_atom": 4, "magnetic_order": "none"}, "notes_on_the_results": {"notes": ["By Löwdin's projections, In's p orbital along the axis of Vzz holds 0.79 electrons, and the two across it 0.79 each on average. These counts move charge from anions to cations, so they compare only between sites with like neighbours, and to about 0.03 electron. In our tests an imbalance of under 0.2 electron followed the gradient poorly.", "At Sc, Rh1, Rh2 and Zn, a coarser mesh of k-points may change the gradient by up to a quarter, or by 0.04 × 10²¹ V/m² where it is small."]}, "run_times": {"this_property": ["r²SCAN single point with electric field gradients (8 atoms, 2,916 k-points): 17 s on 16 vCPUs (AMD EPYC).", "r²SCAN single point with electric field gradients (8 atoms, 1,372 k-points): 26 s on 4 vCPUs (AMD EPYC).", "r²SCAN single point (8 atoms, 864 k-points): 22 s on 4 vCPUs (AMD EPYC).", "Together these used 7.7 vCPU-minutes."]}}